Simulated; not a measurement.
{"material": "amorphous Zr₅₁Al₃₇La₁₂ oxide", "family": "amorphous high-κ oxides", "design": {"base": "Zr", "second": "La", "second_percent": 12, "third": "Al", "third_percent": 37, "fourth": null, "fourth_percent": 0, "nitrogen": 0}, "nominal_atomic_percent": {"Al": 13.43, "La": 4.36, "O": 63.7, "Zr": 18.51}, "method": "One cell of this glass, which learned potentials quenched from the melt and DFT then relaxed. One cell's values scatter about the glass's. Springs kept the hot anions from pairing. So fast a quench leaves more disorder than a real glass has, and the composition may really crystallise or unmix. VASP then calculated the cells in r²SCAN+rVV10 at one k-point, without spin. A learned potential proposes how the ions follow a strain or a field, and directions in which it slides are pinned. That can leave one cell's modulus a fifth too high. The moduli are Voigt's averages, an upper bound. Neighbours are counted within 1.32 times the cation's usual distance to its three nearest anions, and their means are over the cations. The mean bond length averages each kind of bond's median. The formation energy is from the elements' crystals and molecules, with no correction. The electrons' responses are plain r²SCAN's. The spectrum is of independent electrons on a finer mesh, with the empty bands raised by HSE06's shift. Tauc's line is fitted where α is 30,000 to 200,000 per cm, and no gap is given where it ends well below the cells' lowest transitions. The index is at 633 nm, from ε∞ in a finite field, with that spectrum's dispersion.", "check_against_measurements": {"summary": "Against measurements on dense films and bulk glasses of oxides and oxynitrides, this method's mean error, and its root-mean-square error in a change, were: density 1% low and 5% (45 cases); Young's modulus 18% low and 21% (29 cases); index 1% high and 3% (34 cases); dielectric constant κ 3% low and 37% (76 cases); Tauc gap 13% low and 23% (31 cases, and 1 with no value). Over amorphous materials of all sorts, they were 1% high and 2% for 50 bond lengths, and 1% high and 13% for 53 coordination numbers. No formation energy or thermal conductivity was compared.", "properties": {"density": {"bar": "met", "least_change_taken_as_resolved": "12%"}, "Young's modulus": {"bar": "missed, with an error in a change of 21% (23% among films), against a bar of 11% and 64% for predicting no change", "least_change_taken_as_resolved": "26%"}, "refractive index": {"bar": "missed, with an error in a change of 4.1% among films, against a bar of 3.5% and 19% for predicting no change", "least_change_taken_as_resolved": "7%"}, "dielectric constant κ": {"bar": "missed, with an error in a change of 37% (45% among films), against a bar of 15% and 90% for predicting no change", "least_change_taken_as_resolved": "57%"}, "Tauc gap": {"bar": "missed, with an error in a change of 23%, against a bar of 9% and 39% for predicting no change", "least_change_taken_as_resolved": "26%"}, "mean bond length": {"bar": "missed, with an error in a change of 2.7% among films, against a bar of 2% and 22% for predicting no change", "least_change_taken_as_resolved": "4%"}, "mean coordination number": {"bar": "missed, with an error in a change of 13% (15% among films), against a bar of 10% and 69% for predicting no change", "least_change_taken_as_resolved": "17%"}}}, "known_limit": "In the comparison with measurements, five of nine films with much La or Zr had a calculated κ of 1.6 to 1.8 times the measured one, though two of LaLuO₃ had a third too little. So a rise in κ that comes from adding either may not be real.", "atoms_in_the_cell": {"Al": 13, "La": 5, "O": 63, "Zr": 18}, "density_g_per_cm3": 4.907, "youngs_modulus_gpa": 136.027, "mean_coordination": 5.833, "mean_bond_length_angstrom": 2.113, "formation_energy_ev_per_atom": -3.549, "static_dielectric_constant": 17.213, "refractive_index": 2.001, "tauc_gap_ev": 5.3, "bulk_modulus_gpa": 107.555, "shear_modulus_gpa": 52.756, "electronic_dielectric_constant": 3.89, "hse06_gap_between_levels_at_gamma_ev": 5.318, "failures": [], "structure_from_the_learned_potential": {"cubic_cell_side_angstrom": 10.785, "positions_angstrom": {"Al": [[9.665, 2.352, 5.331], [1.729, 7.039, 7.161], [8.109, 8.966, 8.15], [0.862, 8.097, 2.718], [9.814, 3.422, 10.632], [9.63, 10.622, 6.563], [7.001, 1.877, 6.246], [6.433, 0.309, 1.513], [5.604, 3.237, 8.191], [1.639, 1.314, 6.969], [1.541, 9.476, 5.39], [5.639, 8.927, 10.146], [2.535, 4.03, 7.385]], "La": [[7.436, 5.566, 10.131], [4.027, 3.107, 4.43], [7.711, 0.916, 9.647], [3.641, 9.983, 2.524], [4.507, 9.907, 7.08]], "O": [[4.119, 9.771, 9.427], [7.254, 2.344, 7.93], [7.448, 7.707, 4.255], [3.166, 1.55, 2.879], [9.39, 10.352, 0.218], [2.959, 7.593, 8.401], [1.472, 3.706, 3.62], [9.88, 1.878, 9.879], [5.262, 5.363, 4.674], [0.481, 1.157, 1.434], [8.518, 3.799, 0.984], [4.962, 7.404, 2.975], [9.521, 4.644, 9.341], [10.51, 3.989, 5.782], [3.475, 4.315, 2.052], [2.407, 10.74, 6.187], [5.627, 3.17, 6.203], [8.062, 7.142, 1.145], [0.577, 3.856, 0.571], [7.925, 1.22, 1.678], [8.713, 9.927, 3.749], [5.686, 5.45, 1.269], [10.399, 9.015, 1.957], [2.653, 6.317, 3.671], [8.55, 6.056, 6.354], [5.118, 7.204, 6.726], [10.767, 1.281, 6.36], [6.553, 9.604, 8.61], [5.993, 2.903, 2.737], [8.444, 0.868, 5.758], [10.699, 6.897, 3.667], [4.862, 9.064, 4.88], [0.599, 6.532, 8.467], [10.631, 9.303, 5.841], [2.488, 5.499, 6.334], [9.635, 2.045, 3.547], [4.383, 8.382, 0.657], [3.992, 4.275, 8.297], [5.922, 10.551, 3.045], [2.472, 8.091, 5.93], [3.092, 2.673, 0.187], [2.188, 7.872, 1.584], [2.568, 2.661, 6.347], [1.103, 4.078, 8.365], [5.952, 3.55, 10.027], [8.164, 8.983, 6.376], [0.632, 9.051, 9.914], [1.668, 9.373, 3.674], [0.069, 6.637, 0.379], [2.978, 6.129, 10.523], [8.64, 7.684, 9.201], [1.775, 0.986, 8.739], [5.958, 0.486, 5.833], [2.381, 10.519, 0.337], [0.2, 6.633, 6.132], [9.254, 10.365, 8.269], [5.199, 1.197, 0.608], [5.758, 7.187, 9.628], [7.96, 3.183, 5.262], [6.732, 9.826, 0.39], [7.797, 5.069, 3.546], [6.384, 5.031, 7.834], [4.724, 1.568, 8.378]], "Zr": [[1.055, 5.384, 4.583], [2.611, 8.507, 10.317], [4.982, 3.347, 0.987], [1.148, 5.381, 10.105], [1.822, 2.693, 1.889], [0.421, 0.294, 10.254], [6.909, 9.862, 4.664], [10.175, 5.155, 7.453], [4.178, 7.155, 4.927], [9.66, 8.206, 0.144], [6.854, 4.901, 5.793], [4.607, 6.259, 8.359], [3.71, 6.374, 1.735], [9.608, 0.159, 2.285], [6.884, 6.589, 2.631], [8.011, 3.153, 2.823], [9.308, 7.67, 5.211], [3.627, 1.02, 9.9]]}}, "structure_relaxed_by_dft": {"cubic_cell_side_angstrom": 10.774, "positions_angstrom": {"Al": [[9.668, 2.35, 5.334], [1.724, 7.034, 7.155], [8.105, 8.946, 8.143], [0.87, 8.091, 2.71], [9.788, 3.417, 10.63], [9.613, 10.606, 6.559], [7.001, 1.881, 6.232], [6.434, 0.31, 1.52], [5.595, 3.232, 8.181], [1.643, 1.312, 6.96], [1.544, 9.466, 5.387], [5.635, 8.914, 10.144], [2.524, 4.021, 7.375]], "La": [[7.413, 5.552, 10.115], [4.028, 3.109, 4.421], [7.682, 0.914, 9.638], [3.638, 9.975, 2.503], [4.518, 9.908, 7.085]], "O": [[4.122, 9.762, 9.428], [7.246, 2.344, 7.921], [7.433, 7.696, 4.254], [3.177, 1.558, 2.862], [9.372, 10.33, 0.223], [2.962, 7.6, 8.377], [1.46, 3.704, 3.616], [9.852, 1.875, 9.871], [5.244, 5.352, 4.665], [0.479, 1.15, 1.422], [8.495, 3.805, 0.991], [4.96, 7.399, 2.974], [9.511, 4.644, 9.346], [10.495, 3.984, 5.779], [3.452, 4.315, 2.043], [2.416, 10.725, 6.187], [5.629, 3.172, 6.2], [8.063, 7.13, 1.137], [0.566, 3.84, 0.571], [7.92, 1.22, 1.685], [8.713, 9.898, 3.749], [5.68, 5.437, 1.273], [10.405, 9.005, 1.938], [2.643, 6.313, 3.661], [8.533, 6.052, 6.338], [5.119, 7.183, 6.717], [10.76, 1.275, 6.363], [6.554, 9.595, 8.613], [5.986, 2.897, 2.751], [8.445, 0.879, 5.758], [10.69, 6.904, 3.66], [4.87, 9.055, 4.884], [0.604, 6.514, 8.461], [10.623, 9.299, 5.836], [2.474, 5.493, 6.33], [9.641, 2.041, 3.545], [4.379, 8.367, 0.657], [3.982, 4.262, 8.282], [5.902, 10.552, 3.046], [2.466, 8.073, 5.914], [3.089, 2.675, 0.182], [2.196, 7.871, 1.58], [2.565, 2.66, 6.33], [1.098, 4.065, 8.357], [5.932, 3.533, 10.018], [8.16, 8.991, 6.37], [0.631, 9.043, 9.884], [1.664, 9.373, 3.669], [0.094, 6.632, 0.39], [2.979, 6.127, 10.495], [8.637, 7.655, 9.182], [1.777, 0.984, 8.722], [5.957, 0.493, 5.824], [2.375, 10.512, 0.325], [0.193, 6.631, 6.128], [9.254, 10.346, 8.274], [5.202, 1.19, 0.604], [5.753, 7.187, 9.609], [7.954, 3.185, 5.251], [6.729, 9.799, 0.413], [7.781, 5.068, 3.552], [6.376, 5.019, 7.844], [4.721, 1.557, 8.363]], "Zr": [[1.053, 5.388, 4.576], [2.598, 8.504, 10.299], [4.975, 3.341, 0.998], [1.151, 5.36, 10.101], [1.806, 2.696, 1.889], [0.403, 0.294, 10.223], [6.893, 9.848, 4.651], [10.154, 5.154, 7.454], [4.174, 7.15, 4.92], [9.641, 8.189, 0.145], [6.846, 4.91, 5.785], [4.594, 6.246, 8.356], [3.708, 6.372, 1.729], [9.608, 0.153, 2.283], [6.876, 6.584, 2.622], [8.008, 3.147, 2.836], [9.299, 7.672, 5.198], [3.619, 1.025, 9.893]]}}, "run_times": ["melt and quench on the learned potential PET-MAD-S 1.6, 6 runs (99 to 102 atoms): 3,077 to 3,475 s each on 4 vCPUs (Intel Xeon).", "r²SCAN+rVV10 relaxation in VASP, 6 runs (99 to 102 atoms): 265 to 710 s each on 16 vCPUs (AMD EPYC, Intel Xeon).", "r²SCAN response to a field in VASP, 4 runs (99 to 102 atoms): 1,355 to 2,646 s each on 16 vCPUs (Intel Xeon).", "r²SCAN+rVV10 force constants in VASP, 4 runs (99 to 102 atoms): 548 to 810 s each on 16 vCPUs (AMD EPYC, Intel Xeon).", "r²SCAN+rVV10 elastic constants in VASP, 6 runs (99 to 102 atoms): 751 to 1,518 s each on 16 vCPUs (AMD EPYC, Intel Xeon).", "HSE06 levels in VASP, 4 runs (99 to 102 atoms): 169 to 345 s each on 16 vCPUs (AMD EPYC, Intel Xeon).", "r²SCAN optical spectrum in VASP, 4 runs (99 to 102 atoms): 605 to 1,098 s each on 16 vCPUs (AMD EPYC, Intel Xeon)."]}